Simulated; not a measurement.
{"formula": "Rb3OsH7", "space_group": "Fmm2", "property": "orbital make-up of the electronic states", "method": {"name": "r²SCAN, with Löwdin's projections of the states", "program": "our DFT code", "known_error": "In our tests on 61 crystals, our DFT code and VASP agreed within 0.05 eV on a centre and 1 point on a share nine times in ten, but another choice of orbitals often changes a share by 10 to 60% of itself, and typically moves a centre by 0.1 eV, or by 0.3 for an early metal's d and 0.7 for a metal's p."}, "notes": ["Our DFT code projects the states on free atoms' orbitals, made orthogonal by Löwdin's method, and our own script averages over energy, so counts and shares are approximate.", "A shell's centre is the mean energy of the middle 80% of its filled states, over all its element's atoms, and its marks are the means around their 10% and 90% points. Its count includes its share of the bonds, so a formally empty shell has one too.", "Energies are from the valence-band top, and states are counted down to −12 eV, or −17 for Rb 4p. A shell may have gaps between its marks, so its centre is a mean and needn't be a level. Weight in a distant band can pull a mark far out, and the centre too.", "The shares of the highest filled and the lowest empty state are means over any states that are degenerate with them. Those within 0.3 eV can differ, since a flatter band nearby can outweigh that state.", "These states are calculated without spin–orbit coupling, which would split Os 5d and Rb 4p.", "The remaining notes are on the crystal's structure and ground state.", "The gap in r²SCAN is typically 20 to 30% too narrow, by our tests.", "With spin–orbit coupling a gap in r²SCAN is usually too narrow, so it needn't be nearer the real one than the gap without."], "caution": "Some of these results are doubtful; see the notes after them.", "structure": {"cell": {"a": 8.652, "b": 9.255, "c": 8.478}, "sites": [["Rb", "4a", 0, 0, 0], ["Rb", "8b", 0.25, 0.25, 0.2369], ["Os", "4a", 0, 0, 0.4822], ["H", "4a", 0, 0, 0.6812], ["H", "8c", 0, 0.1871, 0.4825], ["H", "8d", 0.1102, 0, 0.3218], ["H", "8d", 0.1859, 0, 0.5387]], "relaxed_in": "r²SCAN", "starting_structure": "a calculated one from the Alexandria database"}, "values": {"filled_shells": {"Rb 4p": {"electrons_per_atom": 6.0, "centre_eV": -11.53, "lower_mark_eV": -12.3, "upper_mark_eV": -11.1}, "Os 5d": {"electrons_per_atom": 7.3, "centre_eV": -1.74, "lower_mark_eV": -4.0, "upper_mark_eV": 0.0}, "H 1s": {"electrons_per_atom": 1.3, "centre_eV": -3.16, "lower_mark_eV": -5.9, "upper_mark_eV": -1.9}}, "shares_within_0.3_eV_of_the_valence_band_top_percent": {"Os 5d": 95, "the rest": 4}, "shares_within_0.3_eV_of_the_conduction_band_bottom_percent": {"Os 5d": 23, "H 1s": 17, "the rest": 61}, "shares_of_the_highest_filled_state_percent": {"Os 5d": 98, "the rest": 2}, "shares_of_the_lowest_empty_state_percent": {"Os 5d": 24, "H 1s": 11, "the rest": 65}}, "ground_state": {"method": "r²SCAN", "program": "our DFT code", "energy_above_hull_meV_per_atom": 0, "magnetic_order": "none"}, "notes_on_the_results": {"notes": ["The highest energy at which Rb 4p holds most of the states is −11.11 eV, and the next band begins 4.25 eV above that.", "The rest of the states lies in shells that aren't named, such as most elements' outer s, or in no orbital, as between the atoms. At the conduction-band bottom it is so large that the named shells are a poor description. Most metals' empty p shells aren't projected on, so their neighbours' counts and shares take in part of that weight."]}, "run_times": {"this_property": ["Our DFT code, r²SCAN single point with density of states (11 atoms, 6×6×6 k-mesh, 12×12×12 k-mesh for the density of states): 13 s on 16 vCPUs (AMD EPYC)."]}}